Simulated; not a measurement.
{"formula": "Ca4AgGa", "space_group": "C2/c", "property": "optical response and colour of a metal", "method": {"name": "r²SCAN", "program": "dft", "known_error": "In our tests on 21 metals, its reflectance near 633 nm missed the measured one by 4 percentage points in the median, but by 19 to 28 in copper, TiN and AuAl₂, and in an earlier test by 38 in VN."}, "notes": ["The spectrum is that of independent particles, without local fields or spin–orbit coupling. The free electrons' damping isn't calculated, but taken as 0.1 eV. The transitions between bands are smeared by 0.1 eV, and their lifetimes, which would smooth peaks and dips, are left out.", "A reflectance is a flat surface's at normal incidence, and the colour is that of its mirror reflection in daylight. They and ε are means over polarisations. The film is free-standing and has that mean ε, and the sunlight is AM1.5G. The sphere is far smaller than the wavelength, and a value for a range is a mean over photon energy.", "The lowest plasmon is taken as the first energy at which ε₁ rises through zero with an ε₂ under 2, or under 5 if that zero is sharp. The strongest peak of energy loss can lie far higher. Over 8 eV ε₁ often grazes zero, so the plasmon can be many eV wide, and another zero could have counted. Its energy hasn't been tested against measurement."], "values": {"unscreened_plasma_energy_of_free_electrons_eV": 2.6, "least_unscreened_plasma_energy_over_polarisations_eV": 2.24, "polarisation_of_plasmon_and_onset": "in the direction in which the crystal conducts best", "lowest_plasmon_eV": 10.11, "interband_onset_eV": null, "reflectance_percent": {"450 nm": 64, "550 nm": 67, "633 nm": 68, "650 nm": 68}, "permittivity_at_633_nm": {"ε1": -9.9, "ε2": 9.8}, "interband_ε2": {"0.5 eV": 72, "0.75 eV": 47, "1 eV": 32, "1.25 eV": 23, "1.5 eV": 17, "2 eV": 9.2, "3 eV": 2.7, "5 eV": 3.3}, "plasmonic_quality_−ε1/ε2_at_633_nm": 1.0, "colour_CIELAB": {"L*": 86, "a*": 0, "b*": 3, "C*": 3}, "sunlight_absorbed_by_an_opaque_piece_percent": 33, "daylight_through_a_10_nm_film_percent": 46, "width_of_hyperbolic_range_eV": 0.0, "absorption_of_a_small_sphere_in_water_um2_per_um3": {"400 to 700 nm": 51, "700 to 1350 nm": 5.9}, "mean_interband_ε2_from_800_to_2500_nm": 35}, "structure": {"cell": {"a": 9.59, "b": 14.192, "c": 6.796, "beta": 124.26}, "sites": [["Ca", "8f", 0.1301, 0.1846, 0.0957], ["Ca", "8f", 0.1925, 0.4426, 0.2599], ["Ag", "4e", 0, 0.0039, 0.25], ["Ga", "4e", 0, 0.634, 0.25]], "relaxed_in": "r²SCAN", "starting_structure": "a calculated one from the Alexandria database"}, "ground_state": {"method": "r²SCAN", "program": "dft", "energy_above_hull_meV_per_atom": 51, "magnetic_order": "none"}, "notes_on_the_results": {"notes": ["The free electrons' plasma energy is 2.60 eV (2.9 at 21° from a, 2.6 at 55° from c and 2.2 along b). The plasmon is given for light polarised in the direction in which the crystal conducts best. That polarisation's ε₁ first rises through zero at 4.13 eV, but with an ε₂ of 2.0 that is too damped to count as a plasmon. With such a loss a zero counts only if its width is under a fifth of its energy, and this one's width is 1.88 eV. The lowest zero that is sharp, or has little loss, is the plasmon at 10.11 eV.", "Up to 8 eV, the mean ε₂ of the transitions between bands has a local peak of 4.0 at 5.6 eV. For light polarised in the direction in which the crystal conducts best, the ε₂ of the transitions between bands is already over 1 at 0.3 eV, the lowest energy that is looked at, so no onset is given. A clear window, in which it stays under 1 just above the plasmon, is looked for only where the plasmon lies under 5 eV.", "At 633 nm, depending on the polarisation, the reflectance runs from 67 to 70%, a contrast of 3 points.", "Between 0.5 and 5 eV, a small sphere of it in water absorbs with its most prominent peak at 3.15 eV, where its cross-section for each volume is 119 μm² per μm³ and ε is −2.7 + 2.2i for the polarisation that absorbs most. The sphere's plasmon needs ε₁ near −3.5 and a small ε₂.", "From 3.80 eV to 4.21 eV, ε₁ is negative for one polarisation and positive for another, and that is the widest of several such stretches. But to count as hyperbolic it has to be larger in size than ε₂ in both, and no such range is 0.05 eV wide. Within that stretch it comes nearest at 4.02 eV, where ε is −0.34 + 2.1i at 7° from c and 0.44 + 2.8i nearly perpendicular to the bc plane."]}, "run_times": {"this_property": ["r²SCAN single point with independent-particle optics (12 atoms, 175 k-points, 216 bands, k·p interpolation between the k-points): 54 s on 16 vCPUs (AMD EPYC)."]}}